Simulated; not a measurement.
{"material": "amorphous SiO₂/largely crystalline HfO₂ with an oxide layer of 50% Al and 50% Ba", "family": "dipole layers between amorphous silica and largely crystalline hafnia", "design": {"dopant": "Ba", "codopant": "Al", "share": 50}, "added_cations_1e14_per_cm2": {"Al": 3.63, "Ba": 3.63}, "method": "Learned potentials made this structure. NEP89 quenched the two films, and PET-MAD relaxed them, and then, with every mass set to 25 u, melted the middle of the stack at 5000 K, held it at 3200 K for 4.5 ps, cooled it to 1400 K in 9 ps and then to 100 K, and relaxed it. r²SCAN at 500 eV (PAW, Γ point, dipole correction) then relaxed it for up to 12 steps, towards 0.12 eV/Å. Atoms tagged 0 stayed where the potentials put them, and those tagged 2 moved as one body. The undoped stacks' and crystalline oxides' values were calculated beforehand in the DFT code, with the same PAW files. A threshold shift is the vacuum step of a blank, which is the same stack with a layer of HfO₂, less this stack's.", "check_against_measurements": "This method missed its check: for six elements, differences between mean shifts were 0.32 V off, where 0.25 was allowed and predicting no change gives 0.44. That supports a large change's direction, and not its size. The other quantities are unchecked. Measured with Al alone, in other stacks: +40 mV for each 10¹⁴/cm² (Suarez-Segovia et al., IEEE Electron Device Letters), and +0.12 V for 0.56 nm of its oxide (Zheng et al., IEEE Transactions on Electron Devices, 2022). No measured shift was compared for Ba.", "limits": "There is no silicon channel, gate metal or fixed charge, and the layer was put at the interface by hand. The potentials have no explicit long-range electrostatics. PET-MAD's energies favour large dipoles more than r²SCAN's do, so it probably exaggerates differences between layers. The slab's free faces can set its gap. The melt's height is fixed by an assumed volume for each oxide, which the added thickness mostly repeats.", "note": "This is one small glass. Its step scatters from glass to glass by 0.6 to 1.2 V, depending on the layer, so only the mean of many is a prediction. A state's shares are as the DFT code divides it among the atoms, and another division would give other shares.", "zero_of_the_shifts": "The blank only adds HfO₂ to HfO₂, which should shift nothing, yet its vacuum step lies 0.26 ± 0.05 V from that of the stack with no layer, for an unknown cause. So the zero of these shifts is unsure by about that much, and those from the blank were mostly more negative than the measured ones.", "threshold_shift_of_all_cells_V": {"mean": -0.695, "standard_error": 0.081, "cells": 128, "mean_from_the_stack_with_no_layer": -0.43}, "r2SCAN": {"vacuum_step_hafnia_less_silica_eV": -1.684, "slab_gap_eV": 3.773, "highest_filled_state_shares": {"O": 0.94, "Si": 0.05, "Hf": 0.0, "Al": 0.0, "Ba": 0.01}, "lowest_empty_state_shares": {"O": 0.44, "Si": 0.0, "Hf": 0.52, "Al": 0.01, "Ba": 0.02}, "threshold_shift_V": 0.092, "largest_force_left_eV_per_angstrom": 0.096, "dopants": {"Al": {"effective_coordination_number": 3.98, "oxygen_bond_angstrom": 1.777, "share_of_its_oxygens_on_Si": 0.13, "share_of_its_oxygens_on_Hf": 0.73}, "Ba": {"effective_coordination_number": 4.62, "oxygen_bond_angstrom": 2.65, "share_of_its_oxygens_on_Si": 0.22, "share_of_its_oxygens_on_Hf": 0.67}}, "Si_O_Si_bridges": 44, "oxygens_on_one_Si": 8, "O_O_bonds": 0}, "structure_from_the_learned_potentials": {"cell_angstrom": [10.5, 10.5, 29.0], "elements": "O O O Si O Si O Si O O O Si Si O Si O Si O O Si O O O Si Si O O O Si Si O Si O Si O Si O Si O Si O O Si O Si O O O O Si O O O O O O O O O O Si O Si O Si O O O O O Si O O O O O Hf O Hf Hf Hf Hf O O O O Hf O O Hf O O Hf O O Hf O O Hf O O O Hf O O O O Hf O Hf Hf O O O Hf O Hf O Hf O Hf O O Hf O O O O O O O O O O Hf Hf O Hf O Hf O O Hf O O O O O Al O Ba O Al O O Al O Ba Ba O Al Ba", "tags": "000101100101110000010110110111000110101010011011010010101100001101010001111121112211212122222212221121112121221222111212111222212112112122122112111111111111111111", "positions_angstrom": [[5.747, 2.725, 7.633], [1.735, 3.892, 5.664], [0.318, 4.396, 7.81], [6.1, 3.255, 9.136], [6.294, 5.914, 7.493], [6.16, 4.061, 13.389], [1.762, 3.957, 9.977], [0.259, 4.372, 6.183], [9.318, 0.576, 5.402], [8.821, 6.302, 12.286], [5.131, 6.697, 5.397], [9.926, 9.942, 10.949], [0.783, 4.959, 9.288], [9.373, 1.591, 14.408], [8.843, 1.992, 6.062], [10.344, 5.91, 5.78], [7.461, 5.685, 8.595], [9.013, 8.357, 6.042], [1.593, 8.544, 7.766], [6.71, 9.143, 11.095], [6.5, 4.325, 5.442], [5.729, 8.948, 9.786], [0.116, 10.316, 12.37], [5.953, 2.95, 6.044], [1.528, 8.073, 9.313], [6.577, 7.778, 12.035], [3.918, 0.04, 8.629], [10.039, 5.162, 10.374], [9.98, 5.128, 11.973], [4.285, 8.937, 8.999], [9.634, 3.344, 5.573], [9.035, 6.769, 6.244], [1.346, 0.962, 8.435], [1.015, 4.31, 14.264], [5.533, 2.512, 12.689], [6.416, 5.857, 5.863], [0.368, 8.802, 10.209], [2.049, 9.017, 6.284], [6.405, 1.914, 10.105], [10.226, 0.905, 8.466], [7.305, 6.457, 10.006], [4.352, 7.884, 7.736], [3.193, 3.701, 6.392], [1.349, 6.492, 9.209], [7.305, 6.354, 11.609], [0.735, 9.336, 5.426], [3.021, 8.46, 9.927], [6.574, 5.0, 12.12], [9.304, 1.963, 7.632], [6.533, 1.519, 11.648], [8.743, 6.346, 7.817], [9.842, 10.011, 7.739], [4.488, 2.484, 15.483], [4.4, 3.028, 5.479], [8.338, 9.376, 10.982], [3.531, 5.275, 6.873], [4.907, 3.98, 9.844], [5.322, 4.898, 14.416], [7.236, 1.981, 5.727], [2.794, 10.474, 6.391], [9.833, 9.723, 6.139], [7.792, 6.409, 5.289], [8.7, 2.576, 13.32], [9.434, 3.703, 12.46], [3.943, 6.858, 6.499], [9.848, 0.789, 10.025], [7.516, 4.09, 8.912], [0.781, 5.413, 12.965], [2.828, 7.73, 5.686], [3.059, 2.506, 7.514], [2.815, 0.906, 7.744], [6.053, 10.469, 11.833], [2.722, 8.081, 19.696], [1.136, 2.837, 13.554], [10.232, 4.773, 15.186], [0.379, 3.066, 18.221], [0.349, 5.56, 23.281], [1.86, 1.451, 15.893], [10.461, 1.667, 19.614], [1.622, 10.128, 16.864], [2.1, 8.224, 22.176], [7.348, 5.561, 23.281], [8.455, 9.949, 16.594], [5.455, 9.156, 16.896], [7.349, 6.813, 21.697], [5.57, 7.904, 19.955], [9.098, 8.224, 22.179], [5.545, 2.732, 19.992], [7.346, 4.089, 21.893], [5.595, 2.973, 22.183], [0.347, 9.339, 21.893], [9.096, 4.413, 23.708], [7.349, 0.308, 23.287], [7.346, 1.562, 21.705], [7.218, 7.692, 15.201], [0.348, 0.308, 23.287], [5.603, 9.661, 23.708], [2.098, 4.411, 23.71], [9.767, 4.405, 17.141], [3.138, 0.254, 18.307], [7.351, 9.342, 21.89], [6.785, 1.547, 17.655], [9.346, 9.146, 18.492], [2.314, 4.34, 15.233], [5.593, 1.605, 23.659], [1.111, 5.329, 17.596], [2.096, 6.853, 23.648], [2.0, 7.06, 18.111], [5.598, 6.856, 23.651], [3.847, 5.56, 23.279], [3.863, 1.718, 19.486], [3.844, 4.087, 21.891], [9.096, 9.66, 23.711], [9.1, 1.603, 23.659], [7.82, 1.258, 15.918], [0.334, 0.194, 18.282], [7.071, 1.341, 19.583], [2.095, 1.601, 23.662], [1.238, 0.846, 13.9], [5.595, 4.415, 23.705], [4.394, 9.084, 18.535], [7.636, 8.07, 18.067], [3.247, 0.748, 13.537], [2.096, 2.97, 22.186], [0.348, 6.812, 21.696], [3.848, 6.813, 21.696], [2.1, 9.658, 23.706], [6.034, 5.311, 19.461], [9.1, 6.854, 23.653], [8.784, 0.231, 19.62], [4.088, 6.674, 17.865], [0.348, 1.56, 21.704], [2.523, 5.332, 19.613], [2.866, 8.563, 16.924], [9.096, 2.973, 22.185], [4.316, 6.17, 19.794], [3.845, 1.562, 21.704], [5.601, 8.224, 22.177], [7.472, 3.373, 14.098], [3.85, 0.308, 23.286], [3.852, 9.34, 21.892], [8.862, 2.727, 20.047], [7.526, 6.676, 19.512], [0.348, 4.088, 21.894], [0.854, 9.731, 15.056], [6.35, 0.703, 14.729], [5.34, 0.166, 19.587], [9.118, 7.945, 20.075], [1.886, 3.995, 18.672], [2.025, 2.583, 20.043], [3.228, 2.445, 10.814], [3.283, 3.153, 17.852], [2.926, 2.878, 16.07], [8.531, 5.507, 18.221], [8.471, 3.056, 16.599], [4.786, 1.356, 14.229], [8.022, 1.647, 12.179], [6.0, 4.102, 17.063], [4.718, 7.381, 14.918], [0.381, 8.224, 17.544], [7.092, 8.745, 16.54], [9.634, 7.814, 14.472]]}, "structure_after_r2SCAN": {"cell_angstrom": [10.5, 10.5, 29.0], "elements": "O O O Si O Si O Si O O O Si Si O Si O Si O O Si O O O Si Si O O O Si Si O Si O Si O Si O Si O Si O O Si O Si O O O O Si O O O O O O O O O O Si O Si O Si O O O O O Si O O O O O Hf O Hf Hf Hf Hf O O O O Hf O O Hf O O Hf O O Hf O O Hf O O O Hf O O O O Hf O Hf Hf O O O Hf O Hf O Hf O Hf O O Hf O O O O O O O O O O Hf Hf O Hf O Hf O O Hf O O O O O Al O Ba O Al O O Al O Ba Ba O Al Ba", "tags": "000101100101110000010110110111000110101010011011010010101100001101010001111121112211212122222212221121112121221222111212111222212112112122122112111111111111111111", "positions_angstrom": [[5.747, 2.725, 7.633], [1.735, 3.892, 5.664], [0.318, 4.396, 7.81], [6.085, 3.269, 9.126], [6.294, 5.914, 7.493], [6.044, 3.987, 13.26], [1.591, 3.918, 10.055], [0.259, 4.372, 6.183], [9.318, 0.576, 5.402], [8.702, 6.246, 12.244], [5.131, 6.697, 5.397], [9.848, 9.854, 10.858], [0.736, 4.969, 9.281], [9.297, 1.561, 14.265], [8.843, 1.992, 6.062], [10.344, 5.91, 5.78], [7.461, 5.685, 8.595], [9.013, 8.357, 6.042], [1.593, 8.544, 7.766], [6.652, 9.099, 11.034], [6.5, 4.325, 5.442], [5.707, 8.909, 9.72], [-0.003, 10.188, 12.291], [5.953, 2.95, 6.044], [1.527, 8.039, 9.297], [6.493, 7.762, 11.998], [3.918, 0.04, 8.629], [9.939, 5.276, 10.262], [9.865, 5.108, 11.852], [4.256, 8.934, 8.983], [9.634, 3.344, 5.573], [9.035, 6.769, 6.244], [1.346, 0.962, 8.435], [0.883, 4.193, 14.052], [5.441, 2.45, 12.572], [6.416, 5.857, 5.863], [0.312, 8.724, 10.141], [2.049, 9.017, 6.284], [6.349, 1.893, 10.032], [10.226, 0.905, 8.466], [7.241, 6.472, 9.978], [4.352, 7.884, 7.736], [3.193, 3.701, 6.392], [1.416, 6.452, 9.193], [7.194, 6.333, 11.573], [0.735, 9.336, 5.426], [2.998, 8.467, 9.927], [6.441, 4.986, 12.037], [9.304, 1.963, 7.632], [6.458, 1.466, 11.563], [8.743, 6.346, 7.817], [9.842, 10.011, 7.739], [4.311, 2.328, 15.336], [4.4, 3.028, 5.479], [8.272, 9.305, 10.884], [3.531, 5.275, 6.873], [4.89, 4.008, 9.811], [5.164, 4.752, 14.301], [7.236, 1.981, 5.727], [2.794, 10.474, 6.391], [9.833, 9.723, 6.139], [7.792, 6.409, 5.289], [8.628, 2.551, 13.177], [9.32, 3.65, 12.239], [3.943, 6.858, 6.499], [9.82, 0.748, 10.007], [7.516, 4.09, 8.912], [0.676, 5.353, 12.821], [2.828, 7.73, 5.686], [3.059, 2.506, 7.514], [2.815, 0.906, 7.744], [5.978, 10.424, 11.74], [2.435, 7.952, 19.439], [1.048, 2.745, 13.3], [10.048, 4.546, 14.936], [0.075, 2.991, 18.001], [0.033, 5.418, 23.018], [1.661, 1.361, 15.697], [10.158, 1.561, 19.361], [1.372, 10.028, 16.669], [1.784, 8.082, 21.913], [7.032, 5.418, 23.018], [8.244, 9.789, 16.309], [5.168, 9.077, 16.618], [7.033, 6.67, 21.434], [5.263, 7.77, 19.695], [8.782, 8.081, 21.916], [5.255, 2.586, 19.727], [7.03, 3.946, 21.63], [5.279, 2.831, 21.92], [0.031, 9.197, 21.63], [8.78, 4.27, 23.445], [7.033, 0.166, 23.024], [7.03, 1.42, 21.442], [6.948, 7.556, 14.994], [0.032, 0.165, 23.024], [5.286, 9.519, 23.445], [1.782, 4.268, 23.447], [9.509, 4.33, 16.89], [2.852, 0.119, 18.085], [7.035, 9.199, 21.626], [6.596, 1.369, 17.404], [9.057, 9.036, 18.241], [2.182, 4.244, 15.019], [5.277, 1.462, 23.396], [0.871, 5.208, 17.298], [1.78, 6.71, 23.385], [1.723, 6.941, 17.852], [5.282, 6.713, 23.387], [3.531, 5.418, 23.016], [3.568, 1.591, 19.247], [3.528, 3.945, 21.627], [8.78, 9.517, 23.448], [8.783, 1.46, 23.396], [7.678, 1.15, 15.704], [0.02, 0.108, 18.019], [6.785, 1.177, 19.34], [1.779, 1.458, 23.398], [1.126, 0.76, 13.717], [5.279, 4.272, 23.442], [4.124, 8.954, 18.267], [7.303, 8.018, 17.832], [3.134, 0.664, 13.331], [1.78, 2.828, 21.922], [0.032, 6.67, 21.432], [3.532, 6.671, 21.432], [1.784, 9.516, 23.443], [5.745, 5.191, 19.234], [8.784, 6.711, 23.39], [8.501, 0.088, 19.393], [3.82, 6.549, 17.609], [0.032, 1.418, 21.44], [2.21, 5.215, 19.363], [2.595, 8.436, 16.677], [8.78, 2.83, 21.921], [4.013, 6.031, 19.535], [3.529, 1.419, 21.44], [5.285, 8.082, 21.913], [7.385, 3.335, 13.933], [3.534, 0.165, 23.023], [3.536, 9.198, 21.629], [8.549, 2.597, 19.786], [7.218, 6.589, 19.24], [0.032, 3.945, 21.63], [0.703, 9.634, 14.844], [6.223, 0.615, 14.515], [5.059, 0.025, 19.322], [8.817, 7.806, 19.808], [1.598, 3.874, 18.42], [1.72, 2.458, 19.789], [3.178, 2.469, 10.788], [3.016, 3.034, 17.643], [2.743, 2.769, 15.864], [8.227, 5.451, 17.912], [8.236, 2.958, 16.412], [4.65, 1.251, 14.059], [7.947, 1.569, 12.083], [5.814, 3.967, 16.89], [4.418, 7.199, 14.745], [0.116, 8.128, 17.308], [6.806, 8.663, 16.276], [9.391, 7.863, 14.318]]}, "run_times": ["melt and quench of 2 cells with the learned potential PET-MAD, 64 runs (162 atoms): 2,515 to 5,271 s each on 4 vCPUs (AMD EPYC, Intel Xeon).", "r²SCAN relaxation, 128 runs (162 atoms): 84 to 915 s each on 16 vCPUs (AMD EPYC, Intel Xeon).", "HSE06 single point, 4 runs (162 atoms): 379 to 1,149 s each on 16 vCPUs (AMD EPYC, Intel Xeon)."]}